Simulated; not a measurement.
{"step": "N2H4* → NH2NH* + H*", "covered_by": "I*, 7 in the cell, or 6.2 a nm²", "face": "Mo(110)", "about": "Part of a network of reactions for the thermal atomic layer deposition of Mo on itself. The slab was cut from the crystal at rev-vdW-DF2's lattice (a = 3.149 Å), and is 6.7 Å thick, with its lowest 50% of atoms held. In rev-vdW-DF2's tests of this slab with Cl, CO and an adatom, a finer k-mesh than the energies' moved an energy of adsorption by up to 0.03 eV (1.5%), a wider cell (where the site was the same) by 0.02 eV (0.8%), and more held layers by 0.02 eV (0.9%), where the percentages are of those energies' mean size. ", "method": "Plane-wave PAW DFT in our DFT code. rev-vdW-DF2 made the structures and vibrations, from starts that learned potentials proposed, and r²SCAN+rVV10, optB88-vdW and RPBE are single points on those structures. optB88-vdW is close kin to rev-vdW-DF2, so their agreement shows little. RPBE has no dispersion, so it binds large fragments too weakly, to the slab and to each other. A star marks what is adsorbed. Energies are electronic, with no zero-point energy unless they say so. PET-MAD ran with D3 dispersion. The slab is Mo64, with its lowest 32 atoms held, in a cell of 1.12 nm² by 22.5 Å, with a dipole correction. Its k-mesh is 2×2 shifted for structures and 3×3 for energies, which are extrapolated from a Gaussian smearing of 0.2 eV. Each energy had a search for lower electronic states. rev-vdW-DF2's also tested for a magnet, and the other methods have spin only where it found one. In a bond or a structure the slab's atoms are marked (s) and the layer's (l), and z is from the slab's highest atom under the layer alone. Atoms count as bonded within 1.22 times the sum of their covalent radii plus 0.1 Å, and hollows of different stacking aren't told apart. Wavenumbers are with the slab held still, so by the reduced mass the stretch of a bond to one of its atoms is too low, by up to about half where that atom is much the lighter. The layer is held still too, so the stretch of a heavy atom's bond to one of its light atoms can be several times too low. The layer's copies are spectators, and whatever the equation names is added to them. Every structure has that same count, which stay whole on the slab but are arranged anew, and its energy is taken against the layer alone, as its own search arranged it, which needn't be the lowest way. What is added can squeeze the spectators into the rest of a small cell, which can cost more than on a wide face at this coverage. Only a metal atom that is added, bare or in a complex, may bond to spectators, and not if one of its ligands is their like. Any other bond to one counts as another species, and so as another step. Whether such a layer would form, or last at a process's temperature, isn't tested here. Each reactant and product is at its lowest found, in a cell of its own with the whole layer.", "the_layer_alone_in_rev-vdW-DF2": {"copies_by_their_bonds": {"I to 3 Mo": 6, "I to 4 Mo": 1}}, "search": "The learned potential PET-MAD began 18 scans and 40 guesses with the bonds half made, tried tops in 112 further arrangements of the spectators, and refined the lowest. DFT tried 2 of its lowest paths, and a lower one may exist. Moves between sites, of the spectators too, are taken to be faster than the step.", "known_errors": ["Against 15 barriers of small molecules on Ru, Rh, Ir and NiAl, derived from measurements (three are those of functionals that match molecular beams, one of them RPBE), the mean absolute error was 0.41 eV (46% of the mean size) in rev-vdW-DF2, 0.50 (55%) in r²SCAN+rVV10, 0.35 (39%) in optB88-vdW and 0.16 (18%) in RPBE. On average rev-vdW-DF2 put the 7 from the gas 0.56 eV (77%) too low, the 5 splittings on the surface 0.29 eV (31%) too low and the 3 recombinations 0.28 eV (22%) too high. In rev-vdW-DF2, 29 differences between them of over 0.2 eV (0.87 on average) were 58% off, and 86% had the right sign. So rev-vdW-DF2 missed our pass mark (0.2 eV and 25%, with differences under 50% off and 85% right in sign). RPBE met it. Trends between faces are barely tested. No measured case had a halogen, a precursor or a large ligand, or was on Mo or a silicide.", "That check is of clean faces. Among spectators only two values were checked, water's binding among O on Ru and CO's barrier to burning among O on Rh (with 0.44 of a layer, against the measured 0.5), and the mean absolute error was 0.18 eV (20% of the mean size) in rev-vdW-DF2, 0.33 (37%) in r²SCAN+rVV10, 0.18 (21%) in optB88-vdW and 0.27 (30%) in RPBE. These are too few for a pass.", "A lower arrangement may exist. A fragment that is no step's reactant has seldom had such a start.", "Of 161 random states and tops on covered faces, a search twice as long from another seed found one lower by over 0.1 eV for 29 (18%), by 1.12 eV at most, and only a higher one for 25. It found one for 1 of the 2 that had none.", "In 14 random cases with no spin in the narrower cells, VASP's r²SCAN+rVV10 gave the saddles' heights over their two ends within 0.008 eV of this program's on average (1.0% of their mean size), and 0.04 eV at worst."], "outcome": "The top is a saddle that was converged on DFT's forces, with a negative curvature along its mode. DFT relaxations from its two sides gave the structures before and after it. Those could stop at 0.05 eV/Å, so either may be a shelf and no true minimum.", "top_above_the_reactants_eV": {"covered": {"rev-vdW-DF2": 0.76, "r²SCAN+rVV10": 0.81, "optB88-vdW": 0.84, "RPBE": 0.85, "range": "0.09 eV, 11% of their mean size (0.08 eV without RPBE)"}, "clean": {"rev-vdW-DF2": 0.58, "r²SCAN+rVV10": 0.59, "optB88-vdW": 0.63, "RPBE": 0.69}}, "top_above_the_free_molecule_eV": {"covered": {"rev-vdW-DF2": -0.36, "r²SCAN+rVV10": -0.41, "optB88-vdW": -0.31, "RPBE": 0.86, "range": "1.27 eV, 262% of their mean size (0.10 eV without RPBE)", "signs": "differ, but only by RPBE's"}, "clean": {"rev-vdW-DF2": -1.15, "r²SCAN+rVV10": -1.29, "optB88-vdW": -1.09, "RPBE": -0.22}}, "top_above_the_products_eV": {"covered": {"rev-vdW-DF2": 1.75, "r²SCAN+rVV10": 1.86, "optB88-vdW": 1.79, "RPBE": 1.7, "range": "0.16 eV, 9% of their mean size (0.11 eV without RPBE)"}, "clean": {"rev-vdW-DF2": 1.83, "r²SCAN+rVV10": 1.93, "optB88-vdW": 1.87, "RPBE": 1.81}}, "reaction_energy_eV": {"covered": {"rev-vdW-DF2": -0.99, "r²SCAN+rVV10": -1.05, "optB88-vdW": -0.95, "RPBE": -0.84, "range": "0.21 eV, 22% of their mean size (0.10 eV without RPBE)", "signs": "agree"}, "clean": {"rev-vdW-DF2": -1.25, "r²SCAN+rVV10": -1.34, "optB88-vdW": -1.24, "RPBE": -1.12}}, "rise_of_the_top_from_the_clean_face_eV": {"rev-vdW-DF2": 0.79, "r²SCAN+rVV10": 0.87, "optB88-vdW": 0.77, "RPBE": 1.08, "range": "0.31 eV, 35% of their mean size (0.10 eV without RPBE)", "signs": "agree"}, "rates": {"about": "By transition-state theory, at kT/h over the highest in free energy of the top and the two sides, with no tunnelling, diffusion or count of equivalent paths. Where two fragments meet, a constant is per site, and is to be multiplied by both coverages. The adsorbate's atoms vibrate harmonically on a rigid slab, with imaginary modes and those under 50 cm⁻¹ raised to that, which understates the entropy of what is loosely bound. They leave out the layer's own vibrations and the entropy of its arrangements.", "°C": [200, 300, 400], "forward": {"rev-vdW-DF2_zero_point_change_to_the_top_eV": -0.22, "rev-vdW-DF2_prefactor_over_the_top_at_300_°C_per_s": "5.5e+12", "log10_rate_constant_per_s": {"rev-vdW-DF2": [6.8, 7.9, 8.7], "r²SCAN+rVV10": [6.3, 7.5, 8.3], "optB88-vdW": [6.0, 7.3, 8.1], "RPBE": [5.9, 7.2, 8.0], "range": [0.9, 0.7, 0.7], "range_without_RPBE": [0.8, 0.6, 0.6]}}, "backward": {"rev-vdW-DF2_zero_point_change_to_the_top_eV": -0.1, "rev-vdW-DF2_prefactor_over_the_top_at_300_°C_per_s": "2.4e+13", "log10_rate_constant_per_s": {"rev-vdW-DF2": [-4.4, -1.2, 1.1], "r²SCAN+rVV10": [-5.5, -2.1, 0.3], "optB88-vdW": [-4.7, -1.5, 0.8], "RPBE": [-3.8, -0.7, 1.5], "range": [1.7, 1.4, 1.2], "range_without_RPBE": [1.1, 0.9, 0.8]}}, "from_the_gas": {"about": "Of an ideal gas that is trapped at every collision, and then either leaves or takes this step, on 15 sites a nm². It assumes a free way to where the path begins, which may be a ready hole in the layer, so the real chance may be orders of magnitude lower.", "collisions_per_site_and_s_at_10_Pa": [14000.0, 13000.0, 12000.0], "log10_chance_per_collision_if_the_way_in_is_free": {"rev-vdW-DF2": [-0.1, -0.4, -0.8], "r²SCAN+rVV10": [0.0, -0.2, -0.5], "optB88-vdW": [-0.3, -0.7, -1.1], "RPBE": [-12.4, -11.0, -9.9], "range": [12.4, 10.8, 9.4], "range_without_RPBE": [0.3, 0.5, 0.6]}}}, "in_rev-vdW-DF2": {"apart": {"N2H4*": "N to 1 Mo (×2)", "H*": "H to 3 Mo", "NH2NH*": "N to 2 Mo; N to 1 Mo"}, "along_the_path": {"before": {"eV_against_the_top_on_the_structures_mesh": -0.75, "parting_N4–H6_Å": 1.03, "bonded": "N to 1 Mo (×2)"}, "top": {"eV_against_the_top_on_the_structures_mesh": 0.0, "parting_N4–H6_Å": 1.43, "bonded": "N to 1 Mo (×2); H to 1 Mo"}, "after": {"eV_against_the_top_on_the_structures_mesh": -0.79, "parting_N4–H6_Å": 2.35, "bonded": "N to 1 Mo (×2); H to 3 Mo"}}, "at_the_top": {"bonds_to_the_slab_Å": {"N1–Mo(s)": [2.24], "N4–Mo(s)": [2.18], "H6–Mo(s)": [2.0]}, "own_bonds_Å": {"N1–H2": 1.03, "N1–H3": 1.03, "N1–N4": 1.42, "N4–H5": 1.03}, "bader_charge_e": -0.4, "bader_charges_e": {"N1": -0.74, "H2": 0.37, "H3": 0.37, "N4": -0.73, "H5": 0.35, "H6": -0.02}, "work_function_eV": {"the_layer_alone": 4.12, "with_it": 3.88}, "wavenumbers_cm-1": "1347i 174 234 261 366 430 443 580 841 970 1081 1174 1204 1320 1530 3198 3272 3312", "to_the_nearest_spectators_Å": ["H2–I(l) 2.79", "H3–I(l) 2.82", "H2–I(l) 2.99"], "structure_Å": "N1 0.00 0.00 2.02; H2 0.92 -0.02 2.48; H3 -0.63 -0.67 2.48; N4 -0.52 1.32 2.01; H5 -0.56 1.75 2.94; H6 -1.75 1.26 1.28; Mo(s) 0.35 -0.30 -0.17; Mo(s) -0.55 2.33 0.08; I(l) 3.12 1.70 2.29; I(l) -0.47 -3.49 2.28; I(l) 3.08 -2.07 2.25"}}, "doubts": ["The barrier to getting through the layer from the gas has no estimate here, and may be what limits this step."], "run_times": ["a search for a fragment's layers with the learned potential PET-MAD (74 atoms): 528 s on 16 vCPUs (AMD EPYC).", "anneals by molecular dynamics, and relaxations with a learned potential, and not DFT (71 atoms): 73 s on one shared H100.", "relaxations with a learned potential, and not DFT (71 atoms): 1 s on one shared H100.", "rev-vdW-DF2 relaxation of a slab in our DFT code, 5 runs (71 atoms): 46 to 97 s each on 16 vCPUs (AMD EPYC).", "rev-vdW-DF2 single point on a slab in our DFT code, with a search for lower electronic states, 3 runs (71 to 77 atoms): 50 to 364 s each on 16 vCPUs (AMD EPYC, Intel Xeon).", "a search for a fragment's poses with the learned potential PET-MAD (70 atoms): 176 s on 16 vCPUs (AMD EPYC).", "a search for a step's saddles with the learned potential PET-MAD, 2 runs (70 to 77 atoms): 1,063 to 1,137 s each on 16 vCPUs (AMD EPYC).", "a search for a fragment's poses among spectators with the learned potential PET-MAD (77 atoms): 348 s on 16 vCPUs (Intel Xeon).", "rev-vdW-DF2 search for a saddle and its ends in our DFT code, with the learned potential PET-MAD choosing the steps (77 atoms): 687 s on 16 vCPUs (Intel Xeon).", "r²SCAN+rVV10 single point on a slab in our DFT code, with a search for lower electronic states, 2 runs (71 to 77 atoms): 153 to 175 s each on 16 vCPUs (AMD EPYC).", "optB88-vdW single point on a slab in our DFT code, with a search for lower electronic states, 2 runs (71 to 77 atoms): 46 to 104 s each on 16 vCPUs (AMD EPYC, Intel Xeon).", "RPBE single point on a slab in our DFT code, with a search for lower electronic states, 2 runs (71 to 77 atoms): 42 to 110 s each on 16 vCPUs (AMD EPYC, Intel Xeon).", "rev-vdW-DF2 force constants of an adsorbate by finite differences in our DFT code (77 atoms): 610 s on 16 vCPUs (AMD EPYC)."]}